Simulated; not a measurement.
{"property": "adsorption energy", "adsorbate": "NH2", "adsorbate_name": "amino radical", "adsorbate_formula": "H2N", "surface": "bare wurtzite ZnO(10-10)", "series": ["Adsorption of NHx on bare wurtzite ZnO(10-10), changing the number of H", "Adsorption of the radicals CH3, NH2, OH and F on bare wurtzite ZnO(10-10), changing the element", "Adsorption of NH2 on the bare nonpolar faces of hexagonal semiconductors, changing the compound", "Adsorption of NH2 on bare oxides, changing the oxide", "Adsorption of NH2 on wurtzite ZnO(10-10), changing how the surface is ended"], "definition": "The energy of the slab with one adsorbate, less those of the relaxed clean slab and the free adsorbate, so that a negative one means binding. It has no zero-point, thermal or spin–orbit term.", "method": "Plane-wave PAW DFT, with a dipole correction and Gaussian smearing of 0.01 eV, extrapolated to none. r²SCAN+rVV10 relaxed the slabs at a cutoff of 570 eV with the Γ point. rev-vdW-DF2, RPBE-D3 and HSE06-D3 are self-consistent single points on those structures, at 510 eV. D3 is the dftd3 library's, with zero damping for RPBE and Becke–Johnson damping for HSE06. The free adsorbate is in a box, at Γ. The DFT code's cutoffs are the middle of a smooth edge, and its single points have its search for lower electronic states. Its runs with the adsorbate are spin-polarised, with the total moment held. This state may have a partly filled band, so it and the clean slab also had single points with a Γ-centred 3×3 mesh, with a free moment, which ended at 0.3 μB. Those raise its energy in r²SCAN+rVV10 by 0.13 eV (8% of the first value), and give the values here. The structures were relaxed on the first mesh, from which the levels, moments and other properties come too. The lowest few structures were ranked again on the denser mesh, which gives the other relaxed structures' energies.", "slab": "The slab was cut from the bulk crystal, with 4 bilayers, of which the lowest 2 are held. Its back is bare and relaxed. Its cell has 64 Zn and 64 O, and one adsorbate on one side, which is 0.75 per nm².", "search": "The learned potential PET-MAD with D3 proposed poses from 80 starts and 24 further moves. DFT took a few steps in 7 trials, and went on to relax 2. The search was for the whole molecule, and didn't look for its reactions, whose products may lie much lower. Starts were put in contact, so a barrier may lie between the gas and a structure here.", "known_errors": "Against 25 measured energies of small molecules on bare MgO, TiO₂ and ZnO, r²SCAN+rVV10 passed our check. It missed them by 0.12 eV on average (20% of their mean), always binding too strongly, and changes between like cases by 0.08 eV (23%). The other methods' errors in the energies were 9% in rev-vdW-DF2, 17% in RPBE-D3, 24% in HSE06-D3 and 19% in ωB97M-V. None of those adsorbates was a radical or a reactive fragment, so this case counts as unchecked. In 76 adsorptions of molecules on silicon and, less often, its oxide and nitride, mostly weak ones, the mean differences from our values corrected to CCSD(T) were 8% (0.05 eV) for r²SCAN+rVV10, 10% for rev-vdW-DF2, 12% for ωB97M-V, 15% for RPBE-D3 and 17% for HSE06-D3. In 70 random cases, two searches that were at least as thorough as this one differed by over 0.05 eV in five (by up to 1.2 eV, or about 50%), and in a sixth only one of them found a minimum with the molecule whole. So a lower structure is missed in a few per cent or more. In 25 cases, 1.3 to 2 times the area moved the energy by 0.02 eV on average (1%), and 0.19 at most. In 27 cases on nine crystalline faces, a slab half as thick again moved it by 0.01 eV on average (1%) and 0.08 at most, but on rutile TiO₂(110) the thickness moved it by up to 0.3 eV (12%).", "doubts": ["Some of these results are doubtful; see the notes after them."], "adsorption_energy_eV": {"r²SCAN+rVV10": -1.44, "rev-vdW-DF2": -1.68, "RPBE-D3": -1.68, "HSE06-D3": null}, "why_null": {"HSE06-D3": "It was run only on the first mesh, which is too coarse for this state."}, "agreement": "The 3 functionals agree on the sign. They span 0.24 eV, or 17% of r²SCAN+rVV10's value.", "energy_from_the_free_adsorbate_on_the_first_mesh_which_is_too_coarse_eV": {"r²SCAN+rVV10": -1.57, "rev-vdW-DF2": -1.79, "RPBE-D3": -1.79, "HSE06-D3": -0.73}, "in_r²SCAN+rVV10": {"geometry": {"about": "A bond here is a distance within 0.4 Å of the sum of two covalent radii, or 0.3 Å with H.", "binding": "Its N is bonded to 2 Zn of the surface.", "bonds_to_the_surface": {"adsorbate N (which had bonds to 2 H) to surface Zn (which had bonds to 3 O)": {"ang": [2.02, 2.02], "bond_index_ICOBI": [0.36, 0.36]}}, "height_of_its_lowest_N_over_the_outermost_O_ang": 1.52, "its_most_changed_bonds_free_and_adsorbed_ang": {"N–H": [[1.026, 1.014], [1.026, 1.015]]}, "angles_free_and_adsorbed_deg": {"at its bonded N": [[102.8], [106.7]]}, "largest_move_in_the_slab_but_for_H_ang": {"Zn": 0.53}, "shortest_distance_to_its_periodic_images_ang": 8.84}, "parts_of_the_energy_on_the_first_mesh_eV": {"straining_the_slab": 1.43, "straining_the_adsorbate": 0.02, "joining_the_two_in_those_shapes": -3.02}, "rVV10's_term_within_the_whole_eV": -0.11, "bader_charges_e": {"net_on_the_adsorbate's_atoms": -0.5, "at_its_closest_bonds_before_and_after": {"adsorbate N (which had bonds to 2 H)": [-0.67, -1.24], "surface Zn (which had bonds to 3 O)": [1.25, 1.27]}}, "dipole_of_the_free_adsorbate_debye": 1.77, "shift_of_the_vacuum_level_on_adsorption_eV": -0.17, "moments_muB": {"free_adsorbate": 1.0, "clean_slab": 0.0, "slab_with_the_adsorbate": 1.0, "of_which_on_the_adsorbate_by_hirshfeld": 0.0, "largest_on_an_atom_of_the_slab": {"O": 0.08}}, "vibrations": {"about": "Harmonic and unscaled. The slab is fixed but for atoms bonded to the adsorbate (unless 6.5 or more times as heavy as their partner), so some modes are partly the slab's. The zero-point change is with all of it fixed. The adsorbed list has only modes with over 12% of their kinetic energy on the adsorbate. Modes against the surface are rough, and those under 100 cm⁻¹ aren't listed.", "free_per_cm": [3455, 3361, 1531], "adsorbed_per_cm": [3566, 3477, 1556, 789, 771, 551, 482, 367, 169, 142, 134], "change_of_zero_point_energy_on_adsorption_eV": 0.2}, "other_relaxed_structures": [{"binding": "Its N is bonded to 1 Zn of the surface.", "closest_bonds": ["adsorbate N (which had bonds to 2 H) to surface Zn (which had bonds to 3 O), 1.96 Å"], "energy_from_the_same_zero_eV": -1.37}], "structure": {"about": "In Å, from the slab's nearest atom, with z along the outward normal.", "cell_ang": [[12.903, 0.0, 0.0], [0.0, 10.392, 0.0], [0.0, 0.0, 26.0]], "adsorbate": ["N 1.41 -0.40 1.38", "H 1.41 -1.35 1.73", "H 1.41 0.21 2.19"], "nearest_atoms_of_the_slab": ["Zn 0.00 0.00 0.00", "Zn 2.83 0.00 0.00", "O 1.41 -0.69 -1.28", "Zn 1.41 -2.58 -1.00", "O 2.99 -3.27 -0.13", "O -0.16 -3.27 -0.13", "O 3.01 1.91 -0.16", "O -0.18 1.91 -0.16", "Zn 1.41 2.48 -1.00", "O 4.53 -0.62 -0.94", "O -1.70 -0.62 -0.94"]}}, "orbital_levels_from_the_vacuum_eV": {"about": "A thin slab's edges differ from a thick crystal's, and may be those of either face. An empty level within 1.2 eV of the vacuum is left out.", "r²SCAN+rVV10": {"clean_slab_over_the_whole_zone": {"highest_filled": -5.9, "lowest_empty": -4.64}, "free_adsorbate": {"highest_filled": -7.51, "lowest_empty": -3.56}, "with_the_adsorbate_on_the_mesh": {"highest_filled": -5.75, "lowest_empty": -5.67, "shares_of_those_on_the_adsorbate": [0.0, 0.0]}}, "HSE06": {"clean_slab_over_the_whole_zone": {"highest_filled": -6.7, "lowest_empty": -4.16}, "free_adsorbate": {"highest_filled": -8.4, "lowest_empty": -3.23}, "with_the_adsorbate_on_the_mesh": {"highest_filled": -6.35, "lowest_empty": -6.08, "shares_of_those_on_the_adsorbate": [0.0, 0.0]}}}, "notes_on_the_results": {"doubts": ["In HSE06, the DFT code gave the warning gap_may_close for the slab with the adsorbate.", "Its unpaired spin is spread over the slab in r²SCAN+rVV10. A self-trapped state, which could be lower, above all in a hybrid, wasn't searched for.", "With the adsorbate the slab has little or no gap in r²SCAN+rVV10, so the energy may depend more than usual on the cell, the mesh and the functional."]}, "runs_below": "They are those on the slab with its adsorbate, and any that ran out of memory. The references' had like inputs, and are left out with their warnings. The first steps were stopped after six on purpose, which the DFT code can call a failure.", "run_times": ["search for poses with the learned potential PET-MAD-S 1.6.0 and D3 (131 atoms): 467 s on 16 vCPUs (AMD EPYC).", "r²SCAN+rVV10 first steps from several poses in the DFT code, 2 runs (131 atoms): 618 to 1,023 s each on 8 vCPUs (AMD EPYC, Intel Xeon).", "r²SCAN+rVV10 relaxation (131 atoms): 206 s on 8 vCPUs (AMD EPYC).", "r²SCAN+rVV10 forces at displaced structures, for vibrations, in the DFT code (131 atoms): 1,285 s on 8 vCPUs (AMD EPYC).", "r²SCAN+rVV10 single point, 2 runs (131 atoms): 364 to 456 s each on 8 vCPUs (AMD EPYC, Intel Xeon).", "rev-vdW-DF2 and RPBE single points (131 atoms): 505 s on 8 vCPUs (Intel Xeon).", "HSE06 single point (131 atoms): 3,298 s on 8 vCPUs (Intel Xeon).", "r²SCAN+rVV10 single point, 2 runs (131 atoms): 150 to 250 s each on 32 vCPUs (AMD EPYC).", "rev-vdW-DF2 single point (131 atoms): 1,357 s on 32 vCPUs (Intel Xeon).", "RPBE single point (131 atoms): 155 s on 32 vCPUs (AMD EPYC)."]}